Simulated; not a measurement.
{"formula": "NpSn2Cl8", "space_group": "C2/m", "property": "orbital make-up of the electronic states", "method": {"name": "r²SCAN+rVV10, with Löwdin's projections of the states", "program": "our DFT code", "known_error": "In our tests on 61 crystals, our DFT code and VASP agreed within 0.05 eV on a centre and 1 point on a share nine times in ten, but another choice of orbitals often changes a share by 10 to 60% of itself, and typically moves a centre by 0.1 eV, or by 0.3 for an early metal's d and 0.7 for a metal's p."}, "notes": ["Our DFT code projects the states on free atoms' orbitals, made orthogonal by Löwdin's method, and our own script averages over energy, so counts and shares are approximate.", "A shell's centre is the mean energy of the middle 80% of its filled states, over all its element's atoms, and its marks are the means around their 10% and 90% points. Its count includes its share of the bonds, so a formally empty shell has one too.", "Energies are from the valence-band top, and states are counted down to −12 eV, or −17 for Np 6d, Sn 5s, Sn 5p and Cl 3p. A shell may have gaps between its marks, so its centre is a mean and needn't be a level. Weight in a distant band can pull a mark far out, and the centre too.", "In reality the 5f states of Np are much changed by spin–orbit coupling and by correlation, which are left out, so their figures are only a rough guide.", "The shares of the highest filled and the lowest empty state are means over any states that are degenerate with them. Those within 0.3 eV can differ, since a flatter band nearby can outweigh that state.", "The rest of the states lies in shells that aren't named, such as most elements' outer s, or in no orbital, as between the atoms. Most metals' empty p shells aren't projected on, so their neighbours' counts and shares take in part of that weight.", "The d shell of Np is wide enough to take in part of the neighbours' states, so its weight in the filled states can be too high.", "These states are calculated without spin–orbit coupling, which would split Sn 5p.", "The remaining notes are on the crystal's structure and ground state.", "A partly filled 5f shell has several states in r²SCAN, and a calculation can end in one that is up to 0.1 eV per atom above the lowest, with another gap and another ranking of the magnetic orders.", "The ground state's moments on neptunium are the spins alone, without the orbital moments that spin–orbit coupling brings. The real moments on neptunium, and their order, may be quite different, or they may vanish.", "r²SCAN puts the filled 5f levels of neptunium too high and the empty ones too low, so the real gap may be much wider than r²SCAN's, as it was by 1.5 to 2 eV in our tests of three dioxides.", "With spin–orbit coupling a gap in r²SCAN+rVV10 is usually too narrow, so it needn't be nearer the real one than the gap without.", "r²SCAN+rVV10 can choose the wrong magnetic order, or give one to a crystal that really has none."], "caution": "The crystal's structure or ground state is in some doubt; see the notes after the results.", "values": {"filled_shells": {"Np 6d": {"electrons_per_atom": 2.1, "centre_eV": null, "lower_mark_eV": null, "upper_mark_eV": -2.0}, "Np 5f": {"electrons_per_atom": 3.9, "centre_eV": -0.85, "lower_mark_eV": -2.5, "upper_mark_eV": -0.2}, "Sn 5s": {"electrons_per_atom": 1.9, "centre_eV": -4.58, "lower_mark_eV": -7.4, "upper_mark_eV": -0.5}, "Sn 5p": {"electrons_per_atom": 1.3, "centre_eV": null, "lower_mark_eV": null, "upper_mark_eV": -2.0}, "Cl 3p": {"electrons_per_atom": 5.3, "centre_eV": -2.51, "lower_mark_eV": -4.1, "upper_mark_eV": -1.3}}, "shares_within_0.3_eV_of_the_valence_band_top_percent": {"Np 5f": 65, "Cl 3p": 28, "Sn 5s": 6, "Sn 5p": 1, "the rest": 1}, "shares_within_0.3_eV_of_the_conduction_band_bottom_percent": {"Np 5f": 84, "Cl 3p": 12, "Sn 5p": 1, "Sn 5s": 1, "the rest": 2}, "shares_of_the_highest_filled_state_percent": {"Np 5f": 42, "Cl 3p": 40, "Sn 5s": 17, "the rest": 1}, "shares_of_the_lowest_empty_state_percent": {"Np 5f": 84, "Cl 3p": 12, "Sn 5p": 2, "the rest": 2}, "other_spins_edge_below_the_valence_band_top_eV": 0.31, "other_spins_edge_above_the_conduction_band_bottom_eV": 0.59, "top_and_bottom_have_opposite_spins": false}, "structure": {"cell": {"a": 11.882, "b": 8.881, "c": 6.352, "beta": 107.87}, "sites": [["Np", "2a", 0, 0, 0], ["Sn", "4i", 0.3443, 0, 0.5659], ["Cl", "4i", 0.1245, 0, 0.7387], ["Cl", "4i", 0.4239, 0, 0.2182], ["Cl", "8j", 0.1487, 0.2003, 0.2432]], "relaxed_in": "r²SCAN+rVV10", "starting_structure": "a calculated one from the Alexandria database"}, "ground_state": {"method": "r²SCAN+rVV10", "program": "our DFT code", "energy_above_hull_meV_per_atom": 61, "magnetic_order": "ferromagnetic", "kind_of_order_is_decided_in_this_method": false}, "notes_on_the_results": {"notes": ["Part of Np 6d lies far down, among the s bands, which pull its lower mark down to −14.9 eV, and can pull its centre too, which comes out at −5.40 eV, so neither is given as a value.", "Part of Sn 5p lies far down, among the s bands, which pull its lower mark down to −14.8 eV, and can pull its centre too, which comes out at −5.06 eV, so neither is given as a value.", "The remaining notes are on the crystal's structure and ground state.", "The magnetic order is undecided, since the lowest states are too close to rank with confidence.", "The gap depends on the order: in r²SCAN+rVV10 and on the same k-points, another state, with opposed spins and no net moment, has a gap that is 0.06 eV wider."]}, "run_times": {"this_property": ["Our DFT code, r²SCAN+rVV10 single point with density of states (11 atoms, 4×4×4 k-mesh, 576-point k-mesh for the density of states, spin-polarised): 2.0 min on 16 vCPUs (Intel Xeon)."]}}